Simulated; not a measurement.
{"formula": "CuAl", "space_group": "Pnma", "property": "phonon spectrum", "method": {"name": "harmonic phonons by finite displacements in r²SCAN", "program": "The DFT code for the forces and phonopy 4.13 for the interpolation, with our own scripts for the force constants and sums", "known_error": "In our tests on crystals that r²SCAN makes metals without moments, the entropy at 298 K was typically 2% from the measured one and at worst 13% too low (13 crystals), the highest optical frequency at Γ, without any longitudinal shift, typically 4% and at worst 14% (14), and the zone's boundary wasn't tested."}, "notes": ["The force constants are from frozen waves at 9 distinct wavevectors, on a superlattice that is at least 13 Å across.", "The electrons are smeared by 0.15 eV, which weakens any anomaly that comes from the Fermi surface.", "The sums over the modes are given whether or not the crystal survives to each temperature, and leave out anharmonicity, thermal expansion and the electrons' part.", "The k-points can move a metal's low modes far: in our tests a denser mesh raised one by half in one metal, and made a large imaginary one real in another.", "An instability that the Fermi surface causes between the calculated wavevectors could be missed, as could a weak one to a uniform strain.", "The Debye temperature is that of a Debye spectrum with the same mean frequency, and can lie far from the usual one, which rests on the sound waves.", "The dispersion's lines are in the reciprocal axes of the conventional cell, and run from Γ up to the wave that doubles the primitive cell. A point with * is interpolated, which is least sure for the lowest branches, and can make a real mode imaginary.", "Wavevectors q are in the reciprocal axes of the conventional cell."], "caution": "The crystal's structure or ground state is in some doubt; see the notes after the results.", "values": {"has_imaginary_modes": false, "highest_frequency_cm-1": 356, "optical_frequencies_at_gamma_cm-1": [98, 122, 131, 140, 144, 150, 169, 172, 200, 224, 236, 239, 242, 272, 283, 284, 290, 307, 322, 341, 356], "frequencies_at_zone_boundary_cm-1": {"q = (1/2, 0, 0)": [56, 56, 102, 102, 126, 126, 136, 136, 167, 167, 175, 175, 219, 219, 257, 257, 264, 264, 305, 305, 320, 320, 333, 333], "q = (1/2, 0, 1/2)": [84, 84, 116, 116, 120, 120, 155, 155, 161, 161, 163, 163, 222, 222, 255, 255, 274, 274, 299, 299, 318, 318, 334, 334], "q = (1/2, 1/2, 0)": [84, 84, 84, 84, 138, 138, 138, 138, 183, 183, 183, 183, 216, 216, 216, 216, 300, 300, 300, 300, 331, 331, 331, 331], "q = (1/2, 1/2, 1/2)": [85, 85, 85, 85, 138, 138, 138, 138, 187, 187, 187, 187, 221, 221, 221, 221, 295, 295, 295, 295, 332, 332, 332, 332], "q = (0, 1/2, 1/2)": [86, 86, 119, 119, 128, 128, 152, 152, 181, 181, 182, 182, 220, 220, 228, 228, 292, 292, 303, 303, 306, 306, 351, 351], "q = (0, 0, 1/2)": [96, 96, 97, 97, 133, 133, 157, 157, 169, 169, 177, 177, 199, 199, 255, 255, 260, 260, 303, 303, 307, 307, 340, 340], "q = (0, 1/2, 0)": [112, 112, 120, 120, 130, 130, 132, 132, 175, 175, 178, 178, 223, 223, 248, 248, 285, 285, 297, 297, 309, 309, 352, 352]}, "dispersion_cm-1": {"(ζ, 0, 0)": {"ζ = 0": [0, 0, 0, 98, 122, 131, 140, 144, 150, 169, 172, 200, 224, 236, 239, 242, 272, 283, 284, 290, 307, 322, 341, 356], "ζ = 1/8*": [21, 29, 37, 97, 126, 131, 141, 142, 146, 170, 173, 196, 220, 240, 240, 241, 272, 281, 285, 291, 310, 321, 341, 353], "ζ = 1/4*": [39, 56, 59, 103, 131, 132, 133, 138, 148, 173, 174, 187, 214, 237, 243, 248, 271, 274, 290, 297, 317, 317, 341, 346], "ζ = 3/8*": [50, 60, 81, 118, 120, 129, 136, 136, 157, 175, 175, 177, 212, 229, 248, 256, 266, 268, 297, 306, 312, 325, 333, 339], "ζ = 1/2": [56, 56, 102, 102, 126, 126, 136, 136, 167, 167, 175, 175, 219, 219, 257, 257, 264, 264, 305, 305, 320, 320, 333, 333]}, "(0, ζ, 0)": {"ζ = 0": [0, 0, 0, 98, 122, 131, 140, 144, 150, 169, 172, 200, 224, 236, 239, 242, 272, 283, 284, 290, 307, 322, 341, 356], "ζ = 1/8*": [39, 39, 66, 100, 124, 125, 147, 147, 151, 167, 170, 198, 226, 234, 240, 241, 274, 284, 287, 293, 307, 318, 343, 356], "ζ = 1/4*": [73, 74, 107, 115, 123, 128, 138, 161, 161, 162, 164, 192, 223, 231, 237, 251, 277, 285, 294, 301, 304, 310, 346, 355], "ζ = 3/8*": [102, 104, 109, 117, 125, 127, 147, 149, 165, 171, 172, 185, 216, 232, 241, 253, 280, 291, 294, 299, 307, 309, 349, 354], "ζ = 1/2": [112, 112, 120, 120, 130, 130, 132, 132, 175, 175, 178, 178, 223, 223, 248, 248, 285, 285, 297, 297, 309, 309, 352, 352]}, "(0, 0, ζ)": {"ζ = 0": [0, 0, 0, 98, 122, 131, 140, 144, 150, 169, 172, 200, 224, 236, 239, 242, 272, 283, 284, 290, 307, 322, 341, 356], "ζ = 1/8*": [25, 29, 49, 104, 122, 132, 134, 146, 150, 170, 173, 198, 222, 229, 237, 249, 271, 281, 285, 290, 307, 321, 341, 354], "ζ = 1/4*": [51, 56, 94, 120, 122, 124, 133, 139, 158, 174, 176, 194, 215, 216, 241, 254, 267, 275, 291, 293, 308, 319, 341, 349], "ζ = 3/8*": [74, 79, 112, 113, 130, 133, 136, 142, 167, 175, 177, 186, 201, 207, 247, 256, 262, 267, 298, 299, 307, 315, 340, 343], "ζ = 1/2": [96, 96, 97, 97, 133, 133, 157, 157, 169, 169, 177, 177, 199, 199, 255, 255, 260, 260, 303, 303, 307, 307, 340, 340]}}, "density_of_states": {"bin_width_cm-1": 20, "percent_of_modes": [0, 0, 1, 3, 5, 7, 10, 7, 10, 6, 6, 6, 5, 4, 7, 12, 5, 6]}, "mean_frequency_cm-1": 209, "mean_frequency_by_element_cm-1": {"Cu": 158, "Al": 260}, "debye_temperature_of_the_mean_frequency_K": 401, "widest_gap_cm-1": 0, "zero_point_energy_meV_per_atom": 38.8, "vibrational_free_energy_meV_per_atom": {"50 K": 39, "100 K": 36, "200 K": 22, "298 K": -3, "600 K": -120, "1000 K": -334}, "vibrational_entropy_J_per_K_mol_atoms": {"50 K": 1.9, "100 K": 7.9, "200 K": 19.7, "298 K": 28.3, "600 K": 44.9, "1000 K": 57.4}, "isochoric_heat_capacity_J_per_K_mol_atoms": {"50 K": 4.8, "100 K": 12.9, "200 K": 20.4, "298 K": 22.7, "600 K": 24.4, "1000 K": 24.7}, "isochoric_specific_heat_at_298_K_J_per_g_K": 0.501, "mean_on_site_force_constant_N_per_m": {"Cu": 108, "Al": 115}, "rms_displacement_along_one_axis_at_298_K_Å": {"Cu": 0.088, "Al": 0.087}, "rms_displacement_along_one_axis_at_0_K_Å": {"Cu": 0.044, "Al": 0.053}, "rms_displacement_by_axis_at_298_K_Å": {"Cu": {"a": 0.104, "b": 0.074, "c": 0.082}, "Al": {"a": 0.086, "b": 0.084, "c": 0.091}}}, "measured": ["Measured on CuAl (C2/m): heat capacity 48.2 J/(mol K) (298 K)."], "structure": {"cell": {"a": 5.146, "b": 4.07, "c": 5.08}, "sites": [["Cu", "4c", 0.0423, 0.25, 0.1472], ["Al", "4c", 0.1464, 0.25, 0.634]], "relaxed_in": "r²SCAN", "starting_structure": "a calculated one from the Alexandria database"}, "ground_state": {"method": "r²SCAN", "program": "dft", "energy_above_hull_meV_per_atom": 31, "magnetic_order": "none"}, "notes_on_the_results": {"notes": ["The zone's boundary is listed only where a wave doubles the cell. The softest mode there has 71% of its kinetic energy on Cu and 29% on Al.", "The spectrum has no gap wider than 6 cm⁻¹.", "The remaining notes are on the crystal's structure and ground state.", "The crystal lies 31 meV per atom above another structure of this formula, a measured one (COD 9017528) in space group C2/m."]}, "run_times": {"this_property": ["r²SCAN single point (8 atoms, 1,024 k-points): 28 s on 4 vCPUs (AMD EPYC).", "r²SCAN single point, 44 runs: from 21 s (8 atoms, 1,024 k-points) to 3.1 min (32 atoms, 256 k-points) on 16 vCPUs (AMD EPYC), summing to 60 min.", "phonopy, phonon spectrum and thermal properties from given force constants (8 atoms): 2 s on 4 vCPUs (AMD EPYC).", "phonopy, phonon density of states from given force constants (8 atoms): 2 s on 4 vCPUs (AMD EPYC).", "phonopy, phonon dispersion from given force constants (8 atoms): 2 s on 4 vCPUs (AMD EPYC).", "Together these used 16 vCPU-hours."]}}